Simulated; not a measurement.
{"material": "LaZn on Si(110)", "family": "metallic compounds on silicon and germanium", "design": {"semiconductor": "Si", "face": "(110)", "contact": "LaZn"}, "name": "LaZn on Si(110)", "semiconductor": "Si", "semiconductor_face": "(110)", "contact": "LaZn", "contact_structure": "relaxed from COD 9008827", "contact_space_group": "Pm-3m", "spin": "none, so any magnetic order is left out", "terminating_element": null, "segregated_element": null, "method": "Periodic cells of alternating semiconductor and contact, each with two interfaces and its own orientation of the contact, which takes the strain. The learned potential PET-MAD chose each cell's endings and arrangement. Our DFT code then relaxed all but the semiconductor's middle in r²SCAN (PAW, 480 eV). That build's own runs of the bulk crystals set its energies and levels against tables of the crystals' lattices, energies of formation and HSE06 band edges. Those tables and the comparison with measurements were made beforehand, with older builds of our DFT code. The potential searched cells 1 and 3 twice, on slabs with 6 and with 12 Å of the contact, and the first structure was kept unless the second was over 0.02 J/m² lower by that potential. A barrier joins r²SCAN's Fermi level to the bulk's HSE06 band edges through the electrostatic potential in that middle, with spin–orbit coupling in the valence edge. It and the interface energy are means of the cell's two interfaces. The interface energy is against the bulk semiconductor and the strained contact, whose strain energy is the learned potential's, at the chemical potentials given, which are in the middle of any range that is left free, and against the pure element for any added atoms. That with no reservoir has each cell at the potentials that favour it least, of those that the two crystals allow. A relaxation has settled once its forces are under 0.12 eV/Å and the next step promises under 0.03 eV, or once they are under 0.35 eV/Å and two steps have gained under 0.03 eV.", "check_against_measurements": {"summary": "This method failed its comparison with measurements on such contacts. Against published barriers of 12 compound contacts on Si and Ge, half of them sputtered nitrides and most with one reading, it was 0.30 eV off (root mean square). The difference between two contacts was 0.36 eV off, which is worse than the 0.26 eV of predicting none, and had the right sign in only 7 of 18 pairs that differ by 0.2 eV or more. Three of the nitrides, including the worst miss, had an amorphous layer at the interface, which the calculation lacks, but it fails without them too. SiGe and interface energies are unchecked. So these values are this method's, and aren't known to be a real contact's.", "properties": {}}, "notes": ["every interface is clean and at 0 K; the search lets the outer 3 to 4 Å of each crystal mix, which for a reactive metal can take up most or all of the contact, as that may be only 11 Å thick", "the search is short and can miss the lowest arrangement, and the barriers have no image lowering or band bending", "the k-mesh is shifted to leave out the zone's centre, so states at a band's very edge aren't sampled; a negative barrier means that the Fermi level lies in the band, and its size is rough", "VASP supplied the band edges' small steps from the k-mesh to the true extrema, and the spin–orbit shift"], "caution": "Some of these results are doubtful; see the notes after them.", "electron_barrier_eV": 0.48, "hole_barrier_eV": 0.64, "hse06_band_gap_eV": 1.12, "interface_energy_J_per_m2": -0.51, "interface_energy_with_no_reservoir_J_per_m2": -0.25, "values_are": "means over the cells", "cells_without_a_result": 0, "barrier_standard_error_eV": 0.11, "barrier_standard_error_is": "from the difference between a cell's two interfaces", "chemical_potentials_against_the_elements_eV": {"Si": 0.0, "La": -0.34, "Zn": -0.34}, "cells": [{"contact_face": "(110)", "contact_strains_percent": [2.5, 2.5], "area_angstrom2": 62.8, "formula": "La19Si76Zn16", "electron_barrier_eV": 0.63, "hole_barrier_eV": 0.49, "interface_energy_J_per_m2": -0.59, "rough_electron_barriers_at_the_semiconductors_upper_and_lower_faces_from_the_field_in_its_middle_eV": [0.95, 0.31], "depth_of_the_deepest_atom_whose_bonding_differs_from_the_bulks_angstrom": 5.8, "k_mesh": [4, 4, 1], "largest_force_eV_per_angstrom": 0.092, "relaxation_settled": true, "thickest_mixed_layer_angstrom": 5.6, "contact_atoms": 35, "contact_atoms_over_3.6_angstrom_from_the_semiconductors": 10, "structure_from_the_learned_potential": {"lattice_angstrom": [[3.846, 5.44, 0.0], [-7.693, 5.44, 0.0], [0.906, 0.871, 38.908]], "species": ["Zn", "Zn", "Si", "Zn", "Zn", "La", "Si", "La", "La", "Si", "La", "La", "Si", "Si", "Si", "La", "La", "Si", "Si", "Si", "Si", "Si", "Si", "Si", "Si", "Si", "Si", "Si", "Si", "Si", "Si", "Si", "Si", "Si", "Si", "Si", "Si", "Si", "Si", "Si", "Si", "Si", "Si", "Si", "Si", "Si", "Si", "Si", "Si", "Si", "Si", "Si", "Si", "Si", "Si", "Si", "Si", "Si", "Si", "Si", "Si", "Si", "Si", "Si", "Si", "Si", "Si", "Si", "Si", "Si", "Si", "Si", "Si", "Si", "Si", "Si", "Si", "Si", "Si", "Si", "Si", "Si", "Si", "La", "La", "La", "Zn", "Si", "Si", "Si", "Si", "Zn", "Zn", "La", "Zn", "La", "La", "Zn", "Zn", "Zn", "Zn", "Zn", "La", "La", "La", "Zn", "Zn", "Zn", "La", "La", "La"], "cartesian_positions_angstrom": [[-6.264, 6.419, -17.155], [-1.404, 7.284, -16.356], [-2.3, 5.005, -15.839], [0.726, 6.252, -15.583], [-2.93, 10.28, -15.336], [-0.338, 2.654, -15.136], [2.238, 4.618, -14.488], [-4.138, 7.394, -14.756], [-4.123, 3.542, -13.972], [1.443, 6.457, -13.186], [-1.322, 5.543, -12.765], [-7.132, 5.609, -12.373], [-1.336, 2.66, -11.873], [-2.75, 8.039, -11.889], [-4.294, 6.199, -12.028], [1.828, 3.655, -11.445], [-4.003, 3.511, -10.318], [-1.783, 1.398, -9.78], [-0.009, 5.554, -9.829], [-2.111, 6.713, -9.854], [-5.702, 6.57, -9.709], [-3.848, 10.74, -9.515], [-3.826, 5.977, -8.489], [-5.843, 8.136, -7.834], [0.007, 4.217, -7.83], [-1.836, 2.737, -7.772], [-1.992, 8.041, -7.782], [-3.889, 9.431, -7.628], [-3.837, 3.922, -7.412], [-1.897, 6.789, -5.78], [-5.822, 6.83, -5.825], [-1.896, 1.374, -5.813], [-3.864, 5.5, -5.709], [-0.009, -0.024, -5.761], [0.03, 5.437, -5.8], [-3.846, 4.08, -3.846], [-3.846, 9.519, -3.846], [-0.0, 4.08, -3.846], [-1.923, 8.159, -3.846], [1.923, 2.72, -3.846], [-1.923, 2.72, -3.846], [-1.923, 6.8, -1.923], [-5.77, 6.8, -1.923], [-1.923, 1.36, -1.923], [-3.846, 5.44, -1.923], [-0.0, 0.0, -1.923], [-0.0, 5.44, -1.923], [-3.846, 4.08, -0.0], [-3.846, 9.519, -0.0], [-0.0, 4.08, -0.0], [-1.923, 8.159, 0.0], [1.923, 2.72, 0.0], [-1.923, 2.72, 0.0], [-1.923, 6.8, 1.923], [-5.77, 6.8, 1.923], [-1.923, 1.36, 1.923], [-3.846, 5.44, 1.923], [-0.0, 0.0, 1.923], [-0.0, 5.44, 1.923], [-3.846, 4.08, 3.846], [-3.846, 9.519, 3.846], [-0.0, 4.08, 3.846], [-1.923, 8.159, 3.846], [1.923, 2.72, 3.846], [-1.923, 2.72, 3.846], [-1.924, 6.822, 5.813], [-5.761, 6.795, 5.768], [-1.944, 1.338, 5.764], [-3.835, 5.433, 5.792], [0.006, -0.002, 5.771], [-0.032, 5.437, 5.752], [-0.049, 4.048, 7.634], [-3.819, 9.512, 7.685], [1.913, 2.76, 7.658], [-1.965, 2.687, 7.702], [-3.852, 4.13, 7.772], [-1.901, 8.16, 7.788], [1.911, 6.629, 9.529], [-3.776, 10.84, 9.598], [-0.055, 5.343, 9.555], [-3.937, 5.639, 9.616], [-5.851, 7.025, 9.662], [-1.862, 6.858, 9.798], [-2.198, 3.74, 11.156], [1.862, 4.354, 11.723], [-5.768, 5.314, 12.123], [-1.505, 7.422, 12.213], [-3.856, 8.065, 13.173], [-0.109, 2.046, 13.004], [-2.989, 5.829, 13.558], [1.476, 6.999, 13.551], [-3.96, 3.423, 13.876], [-5.814, 7.577, 14.569], [-0.862, 4.29, 14.997], [-4.483, 5.126, 15.679], [-2.58, 7.825, 15.908], [-0.42, 0.03, 15.339], [0.801, 7.452, 15.865], [1.557, 3.295, 16.676], [-0.807, 2.76, 17.885], [-2.1, 5.51, 17.878], [-4.132, 9.319, 18.369], [-4.063, 3.371, 18.402], [-5.827, 6.372, 18.413], [0.956, 5.66, 18.344], [0.377, 6.027, 21.283], [-4.879, 4.806, 21.292], [1.23, 3.408, 20.276], [-2.635, 7.283, 20.402], [-0.371, 0.026, 21.273], [-1.816, 3.666, 20.869]]}, "structure_relaxed_in_r2scan": {"lattice_angstrom": [[3.846, 5.44, 0.0], [-7.693, 5.44, 0.0], [0.956, 0.811, 39.042]], "species": ["Zn", "Zn", "Si", "Zn", "Zn", "La", "Si", "La", "La", "Si", "La", "La", "Si", "Si", "Si", "La", "La", "Si", "Si", "Si", "Si", "Si", "Si", "Si", "Si", "Si", "Si", "Si", "Si", "Si", "Si", "Si", "Si", "Si", "Si", "Si", "Si", "Si", "Si", "Si", "Si", "Si", "Si", "Si", "Si", "Si", "Si", "Si", "Si", "Si", "Si", "Si", "Si", "Si", "Si", "Si", "Si", "Si", "Si", "Si", "Si", "Si", "Si", "Si", "Si", "Si", "Si", "Si", "Si", "Si", "Si", "Si", "Si", "Si", "Si", "Si", "Si", "Si", "Si", "Si", "Si", "Si", "Si", "La", "La", "La", "Zn", "Si", "Si", "Si", "Si", "Zn", "Zn", "La", "Zn", "La", "La", "Zn", "Zn", "Zn", "Zn", "Zn", "La", "La", "La", "Zn", "Zn", "Zn", "La", "La", "La"], "cartesian_positions_angstrom": [[-6.336, 6.431, -17.203], [-1.43, 7.432, -16.495], [-2.161, 5.129, -15.823], [0.556, 6.181, -15.644], [-2.921, 10.192, -15.461], [-0.38, 2.631, -15.224], [2.168, 4.603, -14.529], [-4.124, 7.391, -14.741], [-4.136, 3.582, -13.991], [1.438, 6.545, -13.319], [-1.262, 5.448, -12.772], [-7.142, 5.604, -12.484], [-1.353, 2.593, -11.821], [-2.744, 7.997, -11.858], [-4.218, 6.119, -12.098], [1.842, 3.584, -11.476], [-3.972, 3.51, -10.26], [-1.799, 1.388, -9.716], [0.016, 5.484, -9.847], [-2.081, 6.688, -9.851], [-5.713, 6.55, -9.714], [-3.86, 10.73, -9.571], [-3.822, 5.978, -8.473], [-5.846, 8.11, -7.821], [0.004, 4.199, -7.813], [-1.842, 2.743, -7.728], [-2.023, 8.008, -7.774], [-3.903, 9.422, -7.67], [-3.862, 3.904, -7.391], [-1.894, 6.789, -5.766], [-5.825, 6.822, -5.811], [-1.893, 1.362, -5.796], [-3.867, 5.501, -5.706], [-0.006, -0.04, -5.779], [0.028, 5.437, -5.793], [-3.846, 4.08, -3.846], [-3.846, 9.519, -3.846], [0.0, 4.08, -3.846], [-1.923, 8.159, -3.846], [1.923, 2.72, -3.846], [-1.923, 2.72, -3.846], [-1.923, 6.8, -1.923], [-5.77, 6.8, -1.923], [-1.923, 1.36, -1.923], [-3.846, 5.44, -1.923], [0.0, 0.0, -1.923], [0.0, 5.44, -1.923], [-3.846, 4.08, 0.0], [-3.846, 9.519, 0.0], [0.0, 4.08, 0.0], [-1.923, 8.159, 0.0], [1.923, 2.72, 0.0], [-1.923, 2.72, 0.0], [-1.923, 6.8, 1.923], [-5.77, 6.8, 1.923], [-1.923, 1.36, 1.923], [-3.846, 5.44, 1.923], [0.0, 0.0, 1.923], [0.0, 5.44, 1.923], [-3.846, 4.08, 3.846], [-3.846, 9.519, 3.846], [0.0, 4.08, 3.846], [-1.923, 8.159, 3.846], [1.923, 2.72, 3.846], [-1.923, 2.72, 3.846], [-1.924, 6.827, 5.808], [-5.767, 6.802, 5.772], [-1.95, 1.342, 5.762], [-3.838, 5.443, 5.784], [0.002, 0.003, 5.766], [-0.036, 5.441, 5.744], [-0.05, 4.054, 7.628], [-3.823, 9.53, 7.683], [1.914, 2.769, 7.664], [-1.973, 2.694, 7.692], [-3.863, 4.152, 7.763], [-1.906, 8.179, 7.772], [1.92, 6.666, 9.558], [-3.793, 10.86, 9.597], [-0.04, 5.387, 9.536], [-3.96, 5.662, 9.63], [-5.874, 7.065, 9.691], [-1.882, 6.876, 9.776], [-2.134, 3.797, 11.047], [1.85, 4.38, 11.705], [-5.805, 5.191, 12.056], [-1.43, 7.36, 12.204], [-3.84, 7.977, 13.024], [-0.056, 2.081, 12.974], [-2.998, 5.771, 13.49], [1.562, 7.02, 13.559], [-3.933, 3.385, 13.835], [-5.767, 7.588, 14.476], [-0.887, 4.248, 15.022], [-4.575, 5.166, 15.575], [-2.605, 7.696, 15.854], [-0.348, 0.079, 15.369], [0.767, 7.332, 15.816], [1.64, 3.253, 16.632], [-0.74, 2.825, 17.96], [-2.015, 5.449, 18.031], [-4.038, 9.277, 18.341], [-4.17, 3.408, 18.21], [-5.785, 6.408, 18.504], [1.085, 5.687, 18.339], [0.373, 6.019, 21.273], [-4.907, 4.79, 21.226], [1.246, 3.372, 20.327], [-2.646, 7.26, 20.52], [-0.395, -0.013, 21.29], [-1.762, 3.682, 20.95]]}}, {"contact_face": "(110)", "contact_strains_percent": [2.5, 2.5], "area_angstrom2": 41.8, "formula": "La14Si51Zn9", "electron_barrier_eV": 0.37, "hole_barrier_eV": 0.74, "interface_energy_J_per_m2": -0.62, "rough_electron_barriers_at_the_semiconductors_upper_and_lower_faces_from_the_field_in_its_middle_eV": [0.25, 0.5], "k_mesh": [4, 4, 1], "largest_force_eV_per_angstrom": 0.046, "relaxation_settled": true, "thickest_mixed_layer_angstrom": 3.8, "contact_atoms": 23, "contact_atoms_over_3.6_angstrom_from_the_semiconductors": 10, "structure_from_the_learned_potential": {"lattice_angstrom": [[3.846, 5.44, 0.0], [-3.846, 5.44, 0.0], [0.543, 1.028, 39.807]], "species": ["Zn", "Zn", "La", "La", "Si", "La", "Si", "La", "Si", "La", "Si", "Si", "Si", "Si", "Si", "Si", "Si", "Si", "Si", "Si", "Si", "Si", "Si", "Si", "Si", "Si", "Si", "Si", "Si", "Si", "Si", "Si", "Si", "Si", "Si", "Si", "Si", "Si", "Si", "Si", "Si", "Si", "Si", "Si", "Si", "Si", "Si", "Si", "Si", "Si", "Si", "Si", "Si", "Si", "La", "Zn", "La", "La", "Si", "Si", "Si", "Si", "La", "La", "Zn", "Zn", "Zn", "Zn", "La", "La", "Zn", "Zn", "La", "La"], "cartesian_positions_angstrom": [[1.99, 6.542, -16.265], [-1.942, 6.505, -16.255], [0.024, 3.471, -15.703], [0.004, 9.765, -15.502], [1.859, 4.022, -13.208], [0.038, 6.645, -13.957], [-1.841, 3.994, -13.234], [0.021, 1.382, -12.241], [-0.003, 4.42, -11.803], [0.016, 8.481, -11.046], [1.991, 6.796, -9.645], [-1.957, 6.811, -9.642], [0.008, 5.455, -9.65], [0.023, 0.057, -9.473], [-1.915, 8.157, -7.708], [1.936, 8.159, -7.715], [0.018, 4.086, -7.725], [0.013, 9.501, -7.638], [-1.914, 6.795, -5.774], [1.93, 6.803, -5.779], [-3.844, 5.451, -5.748], [0.012, 5.432, -5.785], [0.0, 9.519, -3.846], [0.0, 4.08, -3.846], [1.923, 2.72, -3.846], [-1.923, 2.72, -3.846], [-1.923, 6.8, -1.923], [1.923, 6.8, -1.923], [-3.846, 5.44, -1.923], [0.0, 5.44, -1.923], [0.0, 9.519, 0.0], [0.0, 4.08, 0.0], [-1.923, 8.159, 0.0], [-1.923, 2.72, 0.0], [-1.923, 6.8, 1.923], [1.923, 6.8, 1.923], [-3.846, 5.44, 1.923], [0.0, 5.44, 1.923], [0.0, 9.519, 3.846], [0.0, 4.08, 3.846], [-1.923, 8.159, 3.846], [-1.923, 2.72, 3.846], [-1.947, 6.803, 5.781], [1.944, 6.796, 5.78], [-3.85, 5.404, 5.802], [-0.002, 5.474, 5.728], [1.864, 2.732, 7.716], [-0.002, 9.451, 7.73], [-0.014, 4.125, 7.629], [1.957, 8.124, 7.726], [-2.001, 6.787, 9.648], [-0.056, 5.705, 9.357], [-3.702, 5.254, 9.701], [2.135, 6.961, 9.783], [1.533, 3.942, 10.773], [-1.654, 3.986, 10.871], [0.322, 0.727, 12.708], [0.24, 7.162, 12.283], [2.404, 3.84, 13.6], [-1.153, 3.891, 13.234], [1.665, 5.722, 14.808], [-0.824, 5.667, 14.783], [0.594, 2.975, 15.923], [0.712, 8.613, 15.681], [3.038, 5.834, 16.789], [-1.948, 5.836, 16.862], [2.525, 2.675, 18.471], [-1.366, 2.692, 18.508], [0.518, -0.236, 19.382], [0.57, 5.633, 18.567], [-1.249, 5.553, 21.658], [2.37, 5.571, 21.68], [0.572, 8.038, 21.388], [0.587, 3.011, 21.04]]}, "structure_relaxed_in_r2scan": {"lattice_angstrom": [[3.846, 5.44, 0.0], [-3.846, 5.44, 0.0], [0.59, 1.072, 39.665]], "species": ["Zn", "Zn", "La", "La", "Si", "La", "Si", "La", "Si", "La", "Si", "Si", "Si", "Si", "Si", "Si", "Si", "Si", "Si", "Si", "Si", "Si", "Si", "Si", "Si", "Si", "Si", "Si", "Si", "Si", "Si", "Si", "Si", "Si", "Si", "Si", "Si", "Si", "Si", "Si", "Si", "Si", "Si", "Si", "Si", "Si", "Si", "Si", "Si", "Si", "Si", "Si", "Si", "Si", "La", "Zn", "La", "La", "Si", "Si", "Si", "Si", "La", "La", "Zn", "Zn", "Zn", "Zn", "La", "La", "Zn", "Zn", "La", "La"], "cartesian_positions_angstrom": [[1.708, 6.383, -16.111], [-1.672, 6.33, -16.115], [0.012, 3.278, -15.587], [-0.011, 9.647, -15.408], [1.868, 4.028, -13.104], [0.014, 6.608, -13.585], [-1.875, 4.039, -13.118], [-0.0, 1.314, -12.199], [-0.008, 4.242, -11.696], [0.004, 8.576, -10.888], [1.956, 6.799, -9.646], [-1.957, 6.806, -9.645], [-0.003, 5.424, -9.63], [0.001, 0.116, -9.362], [-1.922, 8.152, -7.706], [1.919, 8.15, -7.708], [-0.002, 4.059, -7.705], [-0.0, 9.504, -7.578], [-1.909, 6.804, -5.773], [1.909, 6.803, -5.773], [-3.846, 5.471, -5.726], [-0.0, 5.423, -5.782], [0.0, 9.519, -3.846], [0.0, 4.08, -3.846], [1.923, 2.72, -3.846], [-1.923, 2.72, -3.846], [-1.923, 6.8, -1.923], [1.923, 6.8, -1.923], [-3.846, 5.44, -1.923], [0.0, 5.44, -1.923], [0.0, 9.519, 0.0], [0.0, 4.08, 0.0], [-1.923, 8.159, 0.0], [-1.923, 2.72, 0.0], [-1.923, 6.8, 1.923], [1.923, 6.8, 1.923], [-3.846, 5.44, 1.923], [0.0, 5.44, 1.923], [0.0, 9.519, 3.846], [0.0, 4.08, 3.846], [-1.923, 8.159, 3.846], [-1.923, 2.72, 3.846], [-1.942, 6.816, 5.778], [1.944, 6.79, 5.772], [-3.839, 5.416, 5.782], [-0.004, 5.479, 5.722], [1.883, 2.772, 7.695], [0.033, 9.465, 7.7], [-0.028, 4.137, 7.62], [1.97, 8.094, 7.735], [-1.996, 6.883, 9.656], [-0.083, 5.687, 9.381], [-3.687, 5.296, 9.673], [2.142, 6.905, 9.814], [1.485, 4.024, 11.004], [-1.637, 4.063, 10.817], [0.353, 0.786, 12.683], [0.209, 7.211, 12.21], [2.694, 3.885, 13.687], [-1.158, 3.813, 13.166], [1.637, 5.718, 14.655], [-0.855, 5.633, 14.659], [0.743, 2.935, 15.641], [0.886, 8.478, 15.763], [3.048, 5.785, 16.614], [-1.873, 5.775, 16.768], [2.35, 2.531, 18.454], [-1.09, 2.57, 18.478], [0.531, -0.093, 19.298], [0.613, 5.466, 18.577], [-1.158, 5.554, 21.611], [2.328, 5.585, 21.666], [0.597, 8.138, 21.18], [0.636, 2.967, 21.208]]}}, {"contact_face": "(100)", "contact_strains_percent": [2.5, -3.4], "area_angstrom2": 83.7, "formula": "La28Si98Zn18", "electron_barrier_eV": 0.43, "hole_barrier_eV": 0.69, "interface_energy_J_per_m2": -0.31, "depth_of_the_deepest_atom_whose_bonding_differs_from_the_bulks_angstrom": 3.7, "k_mesh": [6, 2, 1], "largest_force_eV_per_angstrom": 0.112, "relaxation_settled": true, "thickest_mixed_layer_angstrom": 3.5, "contact_atoms": 46, "contact_atoms_over_3.6_angstrom_from_the_semiconductors": 18, "structure_from_the_learned_potential": {"lattice_angstrom": [[0.0, 5.44, 0.0], [-15.386, 0.0, 0.0], [1.995, 0.75, 38.343]], "species": ["Zn", "Zn", "Zn", "Zn", "Zn", "Zn", "La", "Si", "La", "La", "La", "La", "Si", "Si", "Si", "Si", "Si", "La", "La", "Si", "La", "Si", "Si", "Si", "Si", "Si", "Si", "Si", "Si", "Si", "Si", "Si", "Si", "Si", "Si", "Si", "Si", "Si", "Si", "Si", "Si", "Si", "Si", "Si", "Si", "Si", "Si", "Si", "Si", "Si", "Si", "Si", "Si", "Si", "Si", "Si", "Si", "Si", "Si", "Si", "Si", "Si", "Si", "Si", "Si", "Si", "Si", "Si", "Si", "Si", "Si", "Si", "Si", "Si", "Si", "Si", "Si", "Si", "Si", "Si", "Si", "Si", "Si", "Si", "Si", "Si", "Si", "Si", "Si", "Si", "Si", "Si", "Si", "Si", "Si", "Si", "Si", "Si", "Si", "Si", "Si", "Si", "Si", "Si", "Si", "Si", "Si", "La", "Si", "La", "La", "Si", "Si", "Si", "La", "La", "La", "La", "Si", "La", "Zn", "Zn", "Zn", "Zn", "Zn", "Zn", "La", "La", "La", "La", "La", "La", "Zn", "Zn", "Zn", "Zn", "Zn", "Zn", "La", "La", "La", "La", "La", "La"], "cartesian_positions_angstrom": [[-12.677, 0.75, -15.98], [-4.997, 3.348, -15.665], [-14.785, 3.616, -15.592], [-8.247, 0.094, -15.262], [-2.808, 0.846, -15.582], [-8.768, 2.118, -13.819], [-11.611, 3.459, -14.778], [-6.935, 3.642, -13.897], [-2.247, 3.554, -14.08], [-15.072, 0.875, -14.036], [-5.544, 0.787, -13.763], [-9.486, 4.994, -12.266], [-2.673, 0.824, -12.674], [-12.202, 0.811, -13.149], [-10.597, 2.273, -12.052], [-1.014, 4.734, -11.618], [-1.069, 2.274, -11.507], [-13.486, 3.668, -11.585], [-7.424, 2.845, -10.765], [-5.803, 0.279, -10.816], [-3.867, 3.292, -10.681], [-13.457, 1.26, -9.698], [-7.842, 0.094, -9.581], [-9.899, 1.379, -9.738], [-11.598, 5.23, -9.67], [-0.061, 5.393, -9.505], [-1.925, 1.362, -9.426], [-4.214, 0.662, -9.067], [-5.611, 2.624, -7.921], [-13.451, 2.607, -7.729], [-7.666, 4.043, -7.752], [-9.636, 2.706, -7.775], [-11.563, 4.034, -7.684], [-1.934, 2.852, -7.622], [-15.329, 4.023, -7.637], [-3.878, 4.226, -7.614], [-13.449, 1.342, -5.754], [-9.604, 1.338, -5.819], [-5.782, 1.418, -5.837], [-1.931, 1.383, -5.766], [-11.537, -0.025, -5.778], [-7.671, -0.026, -5.808], [-3.872, 0.068, -5.686], [0.007, 0.01, -5.765], [-11.539, 4.08, -3.846], [-7.693, 4.08, -3.846], [-3.846, 4.08, -3.846], [0.0, 4.08, -3.846], [-9.616, 2.72, -3.846], [-5.77, 2.72, -3.846], [-1.923, 2.72, -3.846], [-13.462, 2.72, -3.846], [-9.616, 1.36, -1.923], [-5.77, 1.36, -1.923], [-1.923, 1.36, -1.923], [-13.462, 1.36, -1.923], [-7.693, 0.0, -1.923], [-3.846, 0.0, -1.923], [0.0, 0.0, -1.923], [-11.539, 0.0, -1.923], [-7.693, 4.08, 0.0], [-3.846, 4.08, 0.0], [0.0, 4.08, 0.0], [-11.539, 4.08, 0.0], [-5.77, 2.72, 0.0], [-1.923, 2.72, 0.0], [-13.462, 2.72, 0.0], [-9.616, 2.72, 0.0], [-5.77, 1.36, 1.923], [-1.923, 1.36, 1.923], [-13.462, 1.36, 1.923], [-9.616, 1.36, 1.923], [-3.846, 0.0, 1.923], [0.0, 0.0, 1.923], [-11.539, 0.0, 1.923], [-7.693, 0.0, 1.923], [-3.846, 4.08, 3.846], [0.0, 4.08, 3.846], [-11.539, 4.08, 3.846], [-7.693, 4.08, 3.846], [-1.923, 2.72, 3.846], [-13.462, 2.72, 3.846], [-9.616, 2.72, 3.846], [-5.77, 2.72, 3.846], [-1.935, 1.362, 5.838], [-13.458, 1.364, 5.746], [-9.613, 1.395, 5.792], [-5.788, 1.361, 5.813], [0.013, 0.002, 5.736], [-11.529, 0.051, 5.681], [-7.705, -0.008, 5.815], [-3.865, -0.007, 5.785], [-15.336, 3.969, 7.546], [-11.604, 4.194, 7.588], [-3.859, 4.046, 7.699], [-7.706, 4.071, 7.763], [-1.895, 2.661, 7.832], [-9.653, 2.766, 7.737], [-5.799, 2.68, 7.795], [-13.29, 2.566, 7.767], [-12.117, 0.771, 9.023], [-15.447, 0.194, 9.17], [-4.067, 5.354, 9.638], [-9.825, 1.358, 9.663], [-7.9, 5.355, 9.744], [-5.999, 1.353, 9.798], [-13.683, 0.206, 10.762], [-15.248, 2.807, 10.354], [-1.902, -0.016, 10.665], [-10.994, 3.961, 10.55], [-3.354, 2.669, 10.656], [-7.927, 4.136, 11.865], [-6.101, 2.61, 11.897], [-13.36, 4.131, 12.504], [-8.746, 1.404, 12.703], [-4.926, 5.307, 12.903], [-13.002, 1.481, 13.523], [-0.913, 5.056, 13.462], [-2.704, 2.35, 13.69], [-10.503, 4.26, 14.057], [-7.471, 4.235, 14.63], [-5.386, 2.532, 14.588], [-13.666, 4.201, 15.272], [-0.508, 2.25, 15.191], [-10.722, 1.579, 15.616], [-3.196, 4.131, 15.326], [-5.625, 4.705, 17.176], [-3.219, 1.46, 16.678], [-10.521, 4.293, 17.162], [-7.802, 1.548, 16.429], [-0.759, 4.592, 17.382], [-13.525, 1.551, 17.079], [-5.614, 2.137, 18.765], [-3.305, 3.87, 19.104], [-10.654, 1.586, 18.612], [-7.958, 3.828, 18.916], [-0.808, 1.878, 18.928], [-13.358, 4.23, 18.826], [-5.905, 3.73, 21.543], [-3.284, 1.234, 20.666], [-10.774, 4.194, 20.512], [-8.079, 1.187, 20.428], [-0.45, 4.283, 20.941], [-13.491, 1.528, 20.681]]}, "structure_relaxed_in_r2scan": {"lattice_angstrom": [[0.0, 5.44, 0.0], [-15.386, 0.0, 0.0], [2.006, 0.865, 38.454]], "species": ["Zn", "Zn", "Zn", "Zn", "Zn", "Zn", "La", "Si", "La", "La", "La", "La", "Si", "Si", "Si", "Si", "Si", "La", "La", "Si", "La", "Si", "Si", "Si", "Si", "Si", "Si", "Si", "Si", "Si", "Si", "Si", "Si", "Si", "Si", "Si", "Si", "Si", "Si", "Si", "Si", "Si", "Si", "Si", "Si", "Si", "Si", "Si", "Si", "Si", "Si", "Si", "Si", "Si", "Si", "Si", "Si", "Si", "Si", "Si", "Si", "Si", "Si", "Si", "Si", "Si", "Si", "Si", "Si", "Si", "Si", "Si", "Si", "Si", "Si", "Si", "Si", "Si", "Si", "Si", "Si", "Si", "Si", "Si", "Si", "Si", "Si", "Si", "Si", "Si", "Si", "Si", "Si", "Si", "Si", "Si", "Si", "Si", "Si", "Si", "Si", "Si", "Si", "Si", "Si", "Si", "Si", "La", "Si", "La", "La", "Si", "Si", "Si", "La", "La", "La", "La", "Si", "La", "Zn", "Zn", "Zn", "Zn", "Zn", "Zn", "La", "La", "La", "La", "La", "La", "Zn", "Zn", "Zn", "Zn", "Zn", "Zn", "La", "La", "La", "La", "La", "La"], "cartesian_positions_angstrom": [[-12.66, 0.716, -15.979], [-5.024, 3.349, -15.626], [-14.832, 3.518, -15.657], [-8.222, 0.039, -15.23], [-2.697, 0.846, -15.665], [-8.715, 2.085, -13.82], [-11.537, 3.41, -14.82], [-6.911, 3.622, -13.928], [-2.285, 3.552, -14.031], [-15.072, 0.798, -14.031], [-5.489, 0.784, -13.726], [-9.47, 4.957, -12.232], [-2.63, 0.831, -12.638], [-12.189, 0.759, -13.195], [-10.592, 2.226, -12.11], [-0.964, 4.706, -11.616], [-0.986, 2.237, -11.51], [-13.448, 3.66, -11.643], [-7.372, 2.883, -10.674], [-5.729, 0.258, -10.761], [-3.847, 3.168, -10.498], [-13.43, 1.301, -9.73], [-7.825, 0.17, -9.556], [-9.932, 1.439, -9.786], [-11.595, 5.247, -9.71], [0.019, 5.37, -9.498], [-1.826, 1.308, -9.435], [-4.111, 0.579, -9.038], [-5.714, 2.659, -7.953], [-13.45, 2.588, -7.719], [-7.726, 4.12, -7.731], [-9.663, 2.748, -7.774], [-11.591, 4.06, -7.698], [-1.935, 2.818, -7.623], [-15.327, 4.003, -7.619], [-3.904, 4.172, -7.564], [-13.451, 1.343, -5.744], [-9.622, 1.359, -5.822], [-5.803, 1.433, -5.86], [-1.936, 1.365, -5.764], [-11.541, -0.022, -5.774], [-7.697, 0.006, -5.781], [-3.889, 0.074, -5.682], [0.01, 0.004, -5.76], [-11.539, 4.08, -3.846], [-7.693, 4.08, -3.846], [-3.846, 4.08, -3.846], [0.0, 4.08, -3.846], [-9.616, 2.72, -3.846], [-5.77, 2.72, -3.846], [-1.923, 2.72, -3.846], [-13.462, 2.72, -3.846], [-9.616, 1.36, -1.923], [-5.77, 1.36, -1.923], [-1.923, 1.36, -1.923], [-13.462, 1.36, -1.923], [-7.693, 0.0, -1.923], [-3.846, 0.0, -1.923], [0.0, 0.0, -1.923], [-11.539, 0.0, -1.923], [-7.693, 4.08, 0.0], [-3.846, 4.08, 0.0], [0.0, 4.08, 0.0], [-11.539, 4.08, 0.0], [-5.77, 2.72, 0.0], [-1.923, 2.72, 0.0], [-13.462, 2.72, 0.0], [-9.616, 2.72, 0.0], [-5.77, 1.36, 1.923], [-1.923, 1.36, 1.923], [-13.462, 1.36, 1.923], [-9.616, 1.36, 1.923], [-3.846, 0.0, 1.923], [0.0, 0.0, 1.923], [-11.539, 0.0, 1.923], [-7.693, 0.0, 1.923], [-3.846, 4.08, 3.846], [0.0, 4.08, 3.846], [-11.539, 4.08, 3.846], [-7.693, 4.08, 3.846], [-1.923, 2.72, 3.846], [-13.462, 2.72, 3.846], [-9.616, 2.72, 3.846], [-5.77, 2.72, 3.846], [-1.938, 1.385, 5.853], [-13.458, 1.356, 5.74], [-9.614, 1.383, 5.785], [-5.785, 1.353, 5.791], [0.005, 0.015, 5.723], [-11.53, 0.038, 5.69], [-7.704, -0.007, 5.8], [-3.855, -0.004, 5.782], [-15.368, 4.005, 7.533], [-11.597, 4.146, 7.583], [-3.858, 4.053, 7.7], [-7.697, 4.069, 7.746], [-1.901, 2.668, 7.862], [-9.628, 2.733, 7.729], [-5.792, 2.683, 7.747], [-13.315, 2.55, 7.761], [-12.051, 0.733, 8.982], [-15.469, 0.246, 9.156], [-4.025, 5.33, 9.661], [-9.774, 1.346, 9.684], [-7.826, 5.341, 9.741], [-5.948, 1.371, 9.753], [-13.63, 0.242, 10.711], [-15.183, 2.874, 10.317], [-1.872, -0.104, 10.668], [-10.914, 3.949, 10.543], [-3.277, 2.61, 10.778], [-7.874, 4.13, 11.871], [-6.061, 2.605, 11.87], [-13.274, 4.169, 12.456], [-8.69, 1.407, 12.688], [-4.866, 5.28, 12.923], [-13.206, 1.497, 13.528], [-0.921, 4.962, 13.491], [-2.679, 2.271, 13.768], [-10.433, 4.391, 13.981], [-7.438, 4.185, 14.629], [-5.387, 2.465, 14.654], [-13.529, 4.177, 15.272], [-0.545, 2.162, 15.24], [-10.836, 1.679, 15.505], [-3.22, 4.073, 15.382], [-5.656, 4.683, 17.225], [-3.173, 1.384, 16.819], [-10.762, 4.348, 17.15], [-7.956, 1.601, 16.526], [-0.614, 4.643, 17.272], [-13.534, 1.504, 17.16], [-5.61, 2.1, 18.802], [-3.191, 3.911, 19.048], [-10.628, 1.679, 18.679], [-8.07, 3.88, 18.931], [-0.774, 1.979, 18.984], [-13.401, 4.176, 18.94], [-5.873, 3.818, 21.578], [-3.264, 1.37, 20.816], [-10.755, 4.306, 20.57], [-8.006, 1.265, 20.536], [-0.476, 4.393, 21.014], [-13.438, 1.549, 20.794]]}}], "notes_on_the_results": {"notes": ["at hole barriers under 0.25 eV the Fermi level is inside r²SCAN's own valence band, whose holes may hold the barrier up", "in all of its cells the two crystals have mixed, so the interface isn't abrupt: the barrier there is that of the mixed layer found, and not of the contact's own crystal and face, and the interface energy includes the heat of that reaction, as far as this thin cell and short search let it go", "the search could add or remove atoms at the chemical potentials given, as if from a reservoir, and the interface energy includes what that gained; had the two crystals been their only source, with pure elements left over, the same cells would give −0.25 J/m², or less if those elements reacted in turn", "in cell 1 the thin contact has sheared, changed its structure or lost its order, as most atoms in its middle have left its crystal's sites, and the interface energy includes what that gained"]}, "run_times": ["structure search with the learned potential PET-MAD, 4 runs (74 to 144 atoms): 238 to 518 s each on 16 vCPUs (AMD EPYC, Intel Xeon).", "r²SCAN relaxation in our DFT code, 2 runs (74 to 144 atoms): 65 to 215 s each on 16 vCPUs (AMD EPYC).", "r²SCAN single point in our DFT code (74 atoms): 127 s on 16 vCPUs (Intel Xeon).", "r²SCAN single point in our DFT code (144 atoms): 108 s on 16 vCPUs (AMD EPYC).", "structure search with the learned potential PET-MAD, 2 runs (111 to 142 atoms): 751 to 979 s each on 16 vCPUs (AMD EPYC).", "r²SCAN relaxation of a contact's cell in our DFT code (111 atoms): 77 s on 16 vCPUs (AMD EPYC).", "r²SCAN single point of a contact's cell in our DFT code (111 atoms): 140 s on 16 vCPUs (Intel Xeon).", "r²SCAN single point of the bulk semiconductor in our DFT code (2 atoms): 6 s on 16 vCPUs (AMD EPYC).", "r²SCAN single points of the bulk references in our DFT code, 2 runs (2 atoms): 4 s each on 16 vCPUs (AMD EPYC).", "r²SCAN single points of the bulk references in our DFT code, 2 runs (1 to 2 atoms): 4 s each on 8 vCPUs (AMD EPYC, Intel Xeon)."]}